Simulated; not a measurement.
{"series": "Substitutional S at the Lomer edge dislocation in diamond-cubic elements", "what_changes": "the host", "about": "These values are gathered from the members' own records, and the series may have further members that aren't given here. A pair of members is compared in the methods that have both. The methods disagree on it if two put it in opposite orders, each by more than any stated margin, and it's otherwise too close to tell if one is within that margin. Signs are counted likewise. A percentage is null where the mean size is within the margin. Agreement between methods doesn't show that they're right.", "quantities": [{"quantity": "the binding energy at the best place found, with the Fermi level at mid-gap unless a note says otherwise, in eV (positive for attraction)", "methods_and_checks": ["Plane-wave PAW DFT, on periodic arrays of dislocations 1 to 4 nm apart. r²SCAN relaxed the structures, and the other methods are single points. This kind of calculation missed its small check against measurements. In Si, r²SCAN binds neutral O 44% and neutral B 90% more strongly than measured, and neutral Au 53% more weakly, though measurements average over sites. A weaker check of sites, mostly against images of nitride alloys, passed with 9 of 10: in eight cases in GaN, AlN and diamond (four from one experiment) r²SCAN puts the solute on the observed side of the core, as its size alone would, and in GaN it picks the dislocation that gathers more Al, but not the one that gathers more Mg. Binding energies in other hosts, and the charge levels, are unchecked."], "members": [{"member": "diamond", "note": "Its charge is 0 at the core and +1 in the perfect crystal. Its record lists doubts.", "r²SCAN": 5.86, "HSE06": 5.84, "dielectric-dependent r²SCAN hybrid": 5.87}, {"member": "Ge", "note": "Its charge is +2 at the core and +2 in the perfect crystal. Its Fermi level is 12% of the way up the gap. In r²SCAN the clean cell would itself take up charge at that Fermi level, so the neutral line isn't the true reference there. Its record lists other doubts.", "r²SCAN": 1.01, "HSE06": 1.08, "dielectric-dependent r²SCAN hybrid": 1.03}], "agreement": {"margin": 0.03, "all methods": {"on_each_member's_sign": {"agree": 2, "disagree": 0}, "on_each_pair's_order": {"agree": 1, "disagree": 0}}, "HSE06 against r²SCAN": {"on_each_member's_sign": {"agree": 2, "disagree": 0}, "on_each_pair's_order": {"agree": 1, "disagree": 0}, "mean_difference": 0.025, "mean_absolute_difference_as_percent_of_the_mean_size": 1.3, "mean_absolute_difference_in_changes_between_members_as_percent_of_their_mean_size": 1.9}, "dielectric-dependent r²SCAN hybrid against r²SCAN": {"on_each_member's_sign": {"agree": 2, "disagree": 0}, "on_each_pair's_order": {"agree": 1, "disagree": 0}, "mean_difference": 0.015, "mean_absolute_difference_as_percent_of_the_mean_size": 0.4, "mean_absolute_difference_in_changes_between_members_as_percent_of_their_mean_size": 0.2}}}]}